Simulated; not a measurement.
{"formula": "Mn2Mo3O8", "space_group": "P6_3mc", "property": "altermagnetism and spin splitting", "method": {"name": "r²SCAN+U (U = 1.7 eV on Mn and 2.7 eV on Mo)", "program": "dft", "known_error": "Its classing of a given order agreed with a second analysis for all 137 antiferromagnets in our tests, and r²SCAN overstated the largest splitting by 40% in the one metal that we set against photoemission (Yang et al., arXiv:2405.12575)."}, "notes": ["These values belong to the calculated collinear order, which may well not be the real one, and another order would have others.", "A mean splitting is over a k-mesh with points where symmetry allows no splitting, which in our tests made it typically 5% too low, and can hide most of a small one.", "The search can miss an order that alternates from cell to cell, which would be no altermagnet. In our tests on 166 altermagnets that such a search had put below all other sorts of order, a missed one cut that lead by over 25% in a quarter of them, and lay below the altermagnet in two.", "The remaining notes are on the crystal's structure and ground state.", "In our tests on oxides, the gap in r²SCAN with a U missed measured ones by 0.5 eV on average, and was about as often too wide as too narrow.", "r²SCAN+U can choose the wrong magnetic order, or give one to a crystal that really has none.", "A U works against bonds between atoms of Mo or W, and favours moments in their place: in our tests with r²SCAN, it removed the pairs of MoO₂'s measured structure, and took the real La₂Mo₂O₇ from 9 to 67 meV per atom above the hull. This crystal has such bonds, so its energy above the hull is probably too high."], "caution": "The crystal's structure or ground state is in some doubt; see the notes after the results.", "values": {"is_altermagnet": true, "largest_spin_moment_within_a_sphere_μB": 4.17, "wave_type": "g", "mean_splitting_in_the_top_1_eV_of_filled_states_eV": 0.007, "mean_splitting_in_the_bottom_1_eV_of_empty_states_eV": 0.002, "largest_splitting_in_those_filled_states_eV": 0.099, "is_clearly_below_other_sorts_of_order": false, "best_other_order_less_best_altermagnet_meV_per_magnetic_atom": 0.0}, "measured": ["Measured: ordered moment 4.2 μB (for Mn, with the two Mn sites' moments constrained to be equal, at 2 K, by neutron diffraction, on a powder).", "Measured: ordered moment 4.2 μB (for Mn, 2 K, neutron powder diffraction).", "Measured: ordered moment 4.3 μB (for Mn, 4.2 K, neutron powder diffraction)."], "structure": {"cell": {"a": 5.799, "c": 10.303}, "sites": [["Mn", "2b", "1/3", "2/3", 0], ["Mn", "2b", "1/3", "2/3", 0.4381], ["Mo", "6c", 0.1453, 0.8547, 0.7021], ["O", "2a", 0, 0, 0.0637], ["O", "2b", "1/3", "2/3", 0.8031], ["O", "6c", 0.1644, 0.8356, 0.3159], ["O", "6c", 0.4876, 0.5124, 0.5929]], "relaxed_in": "r²SCAN+U (U = 1.7 eV on Mn and 2.7 eV on Mo)", "starting_structure": "a measured one from the Crystallography Open Database"}, "ground_state": {"method": "r²SCAN+U", "program": "dft", "energy_above_hull_meV_per_atom": 72, "magnetic_order": "antiferromagnetic"}, "notes_on_the_results": {"notes": ["In the calculated order, spins are opposed in all of the Mn1–Mn2 pairs at 3.41 Å and in none at 4.51 Å. An element's sites are numbered as they come in the structure. The real crystal's pattern can be another.", "It is an altermagnet, of g-wave type. No translation or inversion takes one spin's atoms to the other's, but a sixfold screw rotation does. So the two spins' bands are split, with a sign that changes across four surfaces through Γ. Of the orders that were searched, the best that isn't an altermagnet lies within 0.5 meV per Mn of it, which is too close to rank. Some planes of its magnetic atoms lie 4.5 Å apart, and with the spins reversed in every other period across those it would be no altermagnet. With no atom moved, that order lies within 0.5 meV per Mn of it, which is too close to rank. The energy that is given for the best other order counts that one too.", "The splittings leave out spin–orbit coupling, and are between each band and the same band of the other spin at its k-point. The largest splitting found in the top 1 eV of the filled states is 0.099 eV, between −0.76 and −0.66 eV from the valence top, at a point near k = (0.29, 0, 0.25). Bands are paired in order of energy, which understates a splitting where they cross. Here k is in the reciprocal axes of the conventional cell.", "The remaining notes are on the crystal's structure and ground state.", "Started from a learned potential's guess instead, DFT relaxes the crystal into another form, with space group P6_3mc and 12.45 Å³ per atom, which is 16 meV per atom lower, and which the energy above the hull doesn't count."]}, "run_times": {"this_property": ["r²SCAN+U single point (26 atoms, 4×4×4 k-mesh, spin-polarised): 37 s on 4 vCPUs (AMD EPYC).", "r²SCAN+U single point (52 atoms, 32 k-points, spin-polarised): 17 s on 16 vCPUs (AMD EPYC).", "Together these used 7.0 vCPU-minutes."]}}